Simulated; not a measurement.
{"formula": "La3RhBi", "space_group": "Cmcm", "property": "electric field gradients and quadrupole couplings", "method": {"name": "r²SCAN+rVV10", "program": "dft", "known_error": "In our tests on 74 crystals, none a known magnet or with a U, 83 quadrupole couplings lay typically 10% from the measured ones, but small ones can be far off, and in four salts with nearly degenerate d orbitals Fe's Mössbauer splittings were mostly 1.6 to 3 times too large."}, "notes": ["The gradients are for atoms at rest. Vzz is the tensor's principal value of largest size. A coupling is the size of eQVzz/h, for the isotope's tabulated quadrupole moment Q (Stone, IAEA, INDC(NDS)-0833, 2021, and for Bi arXiv:2503.19488). A site's number counts its element's sites in the structure's order. The gradients are calculated with harder PAW data than usual, which can change the gradients at elements other than Bi by about a tenth.", "Spin–orbit coupling is left out, which can move the gradients at and beside Bi. In our tests it moved some heavy elements' by next to nothing, and Bi's in Bi₂Se₃ by over half.", "The gradients are those of the magnetic state, whose order, uneven filling of the orbitals or slight distortion can give a site a gradient or an asymmetry that the structure's symmetry forbids. Where it makes a site's atoms differ, the largest is given. An NQR line leaves out the hyperfine field of that order, which would split it.", "The remaining notes are on the crystal's structure and ground state.", "r²SCAN+rVV10 can give a metal moments that are too large, or that the real one lacks, and can choose the wrong order."], "caution": "Some of these results are doubtful; see the notes after them.", "structure": {"cell": {"a": 4.49, "b": 12.553, "c": 10.983}, "sites": [["La", "4c", 0, 0.0489, 0.25], ["La", "8f", 0, 0.3545, 0.0412], ["Rh", "4a", 0, 0, 0], ["Bi", "4c", 0, 0.7554, 0.25]], "relaxed_in": "r²SCAN+rVV10", "starting_structure": "a calculated one from the Open Quantum Materials Database"}, "values": {"sites": {"La1": {"Vzz_1e21_V_per_m2": 3.57, "asymmetry": 0.99, "isotope": "139La", "quadrupole_coupling_size_MHz": 17.8, "highest_NQR_line_MHz": 3.41}, "La2": {"Vzz_1e21_V_per_m2": 11.3, "asymmetry": 0.37, "isotope": "139La", "quadrupole_coupling_size_MHz": 56.5, "highest_NQR_line_MHz": 11.9}, "Rh": {"Vzz_1e21_V_per_m2": 6.99, "asymmetry": 0.96}, "Bi": {"Vzz_1e21_V_per_m2": -6.9, "asymmetry": 0.26, "Vzz_axis": "along a", "isotope": "209Bi", "quadrupole_coupling_size_MHz": 70.4, "highest_NQR_line_MHz": 11.7}}}, "ground_state": {"method": "r²SCAN+rVV10", "program": "dft", "energy_above_hull_meV_per_atom": 65, "magnetic_order": "ferromagnetic", "kind_of_order_is_decided_in_this_method": false}, "notes_on_the_results": {"notes": ["By Löwdin's projections, Bi's p orbital along the axis of Vzz holds 1.28 electrons, and the two across it 1.25 each on average. These counts move charge from anions to cations, so they compare only between sites with like neighbours, and to about 0.03 electron. In our tests an imbalance of under 0.2 electron followed the gradient poorly.", "At La1, La2 and Rh, a coarser mesh of k-points may change the gradient by up to a quarter, or by 0.04 × 10²¹ V/m² where it is small.", "Where the asymmetry is near 1, Vzz's sign and axis say little.", "The remaining notes are on the crystal's structure and ground state.", "The crystal lies 65 meV per atom above another structure of this formula, one from Alexandria in space group Pnma.", "The magnetic order is undecided, since a rougher run with opposed spins, which are slight within the atomic spheres, ended near or below parallel spins and wasn't followed up."]}, "run_times": {"this_property": ["r²SCAN+rVV10 single point with electric field gradients, 2 runs (10 atoms, spin-polarised, 800 eV cutoff): 2.7 min (600 k-points) and 6.0 min (1,280 k-points) on 16 vCPUs (AMD EPYC).", "r²SCAN+rVV10 single point, 2 runs (10 atoms, 288 k-points, spin-polarised): 48 to 74 s each on 16 vCPUs (AMD EPYC).", "Together these used 2.9 vCPU-hours."]}}